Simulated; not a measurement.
{"formula": "Hf2Mo2C3", "space_group": "C2/m", "property": "orbital make-up of the electronic states", "method": {"name": "r²SCAN, with Löwdin's projections of the states", "program": "our DFT code", "known_error": "In our tests on 61 crystals, our DFT code and VASP agreed within 0.05 eV on a centre and 1 point on a share nine times in ten, but another choice of orbitals often changes a share by 10 to 60% of itself, and typically moves a centre by 0.1 eV, or by 0.3 for an early metal's d and 0.7 for a metal's p."}, "notes": ["Our DFT code projects the states on free atoms' orbitals, made orthogonal by Löwdin's method, and our own script averages over energy, so counts and shares are approximate.", "A shell's centre is the mean energy of the middle 80% of its filled states, over all its element's atoms, and its marks are the means around their 10% and 90% points. Its count includes its share of the bonds, so a formally empty shell has one too.", "Energies are from the Fermi level, and states are counted down to −17 eV. A shell may have gaps between its marks, so its centre is a mean and needn't be a level. Weight in a distant band can pull a mark far out, and the centre too.", "Densities of states are of both spins, and are converged to about 5%, except beside narrow peaks and in dips. Those at the Fermi level are averaged over about 0.1 eV, so beside a steep edge they take in its tail.", "The rest of the states lies in shells that aren't named, such as most elements' outer s, or in no orbital, as between the atoms. Most metals' empty p shells aren't projected on, so their neighbours' counts and shares take in part of that weight.", "These states are calculated without spin–orbit coupling, which would split Hf 5d."], "values": {"filled_shells": {"Hf 5d": {"electrons_per_atom": 2.9, "centre_eV": null, "lower_mark_eV": null, "upper_mark_eV": -1.1}, "Mo 4d": {"electrons_per_atom": 5.0, "centre_eV": -3.4, "lower_mark_eV": null, "upper_mark_eV": -0.6}, "C 2p": {"electrons_per_atom": 3.2, "centre_eV": -4.38, "lower_mark_eV": -6.3, "upper_mark_eV": -2.3}}, "states_at_the_fermi_level_per_eV_per_atom": 0.39, "mean_states_per_eV_per_atom_in_ranges_from_the_fermi_level": {"−1.5 to 0 eV": 0.35, "−0.3 to 0 eV": 0.42, "0 to 0.3 eV": 0.39, "0 to 1.5 eV": 0.37}, "shares_at_the_fermi_level_percent": {"Mo 4d": 61, "Hf 5d": 20, "C 2p": 14, "the rest": 4}, "states_at_the_fermi_level_per_eV_per_atom_of_its_element": {"Hf 5d": 0.28, "Mo 4d": 0.84, "C 2p": 0.13}}, "structure": {"cell": {"a": 10.699, "b": 3.181, "c": 5.43, "beta": 105.51}, "sites": [["Hf", "4i", 0.382, 0, 0.146], ["Mo", "4i", 0.1429, 0, 0.3515], ["C", "2a", 0, 0, 0], ["C", "4i", 0.2495, 0, 0.7505]], "relaxed_in": "r²SCAN", "starting_structure": "a calculated one, made by putting other elements into a structure from the Materials Project or the Crystallography Open Database and relaxing it with the learned potential PET-OMat"}, "ground_state": {"method": "r²SCAN", "program": "our DFT code", "energy_above_hull_meV_per_atom": 43, "magnetic_order": "none"}, "notes_on_the_results": {"notes": ["Part of Hf 5d lies far down, among the s bands, which pull its lower mark down to −10.3 eV, and can pull its centre too, which comes out at −3.94 eV, so neither is given as a value.", "Part of Mo 4d lies far down, among the s bands, which pull its lower mark down to −8.0 eV, so that isn't given as a value.", "Within 1.5 eV of the Fermi level the density of states, per eV and atom and averaged over about 0.1 eV, is highest (0.43) at −0.15 eV. Within 1.5 eV of the Fermi level it is lowest (0.22) at −1.05 eV."]}, "run_times": {"this_property": ["Our DFT code, r²SCAN single point with density of states (7 atoms, 1,008 k-points, 6,292-point k-mesh for the density of states): 44 s on 16 vCPUs (AMD EPYC)."]}}